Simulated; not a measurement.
{"formula": "La6AmO12", "space_group": "R-3", "property": "magnetic ground state among collinear orders", "method": {"name": "r²SCAN", "program": "dft", "known_error": "On compounds of Ce, Yb and the actinides in our tests, it told rightly whether a magnet has a net moment or is an antiferromagnet in 29 of 41, and gave moments to 30 of 43 that have no magnetic order."}, "notes": ["The moments are spins alone, and a site's is that within a sphere whose radius is about 0.4 of its atom's shortest bond.", "A label such as O2 counts that element's sites, in the structure's order.", "The values with spin–orbit coupling rest on a further run, with no atom moved and the spins started along c. All the others leave it out.", "Nearly all the compounds of Am from which the hull is built are copies of like elements' compounds, so a missing competing phase is likelier than usual.", "A partly filled 5f shell has several states in r²SCAN, and a calculation can end in one that is up to 0.1 eV per atom above the lowest, with another gap and another ranking of the magnetic orders. In our tests against measurement, r²SCAN bound trivalent americium too weakly, by about 0.8 eV for each Am atom, and tetravalent by 0.4. So it can make americium divalent where it really isn't.", "The moments on americium are the spins alone, without the orbital moment, which opposes the spin and is usually as large or larger. The real moments on americium, and their order, may be quite different, or they may vanish.", "r²SCAN puts the filled 5f levels of americium too high and the empty ones too low, so the real gap may be much wider than r²SCAN's, as it was by 1.5 to 2 eV in our tests of three dioxides."], "caution": "Some of these results are doubtful; see the notes after them.", "structure": {"cell": {"a": 10.436, "c": 10.015}, "sites": [["La", "18f", 0.0447, 0.254, 0.6465], ["Am", "3a", 0, 0, 0], ["O", "18f", 0.0359, 0.2264, 0.4035], ["O", "18f", 0.0423, 0.1893, 0.8933]], "relaxed_in": "r²SCAN", "starting_structure": "a guess, made by putting other elements into another crystal's structure, with its cell estimated from like compounds, by learned potentials and a fit to DFT's volumes"}, "values": {"magnetic_order": "antiferromagnetic", "kind_of_order_is_decided_in_this_method": false, "net_moment_μB_per_formula_unit": 0.0, "site_moments_μB": {"Am": [3.34, -3.34], "O2": [0.12, -0.12]}, "with_spin_orbit": {"sizes_of_spin_moments_μB": {"Am": 3.07}}, "without_it_on_the_same_k_points": {"sizes_of_spin_moments_μB": {"Am": 3.34}}, "list_of_orders": [{"order": "the ground state's order (spins opposed in all of the Am–Am pairs at 6.89 Å)", "energy_meV_per_magnetic_atom": -0.4}, {"order": "spins opposed in 2/3 of the Am–Am pairs at 6.89 Å", "energy_meV_per_magnetic_atom": -0.2}, {"order": "spins opposed in 1/3 of the Am–Am pairs at 6.89 Å", "energy_meV_per_magnetic_atom": 0.0}, {"order": "parallel spins", "energy_meV_per_magnetic_atom": 0}]}, "ground_state": {"method": "r²SCAN", "program": "dft", "energy_above_hull_meV_per_atom": 0}, "notes_on_the_results": {"notes": ["By their coarse meshes of k-points, the list's energies can be several meV off.", "The lowest orders that were compared lie within 1 meV per magnetic atom of each other, so in this method the crystal would order only below about 10 K, if at all, unless other pairs of spins couple more strongly.", "The magnetic order is undecided, since the lowest states are too close to rank with confidence. One of them has a net moment of 3.0 μB per formula unit, and the values are for another. Spins are opposed in all of the Am–Am pairs at 6.89 Å and in none at 8.99 Å. The spins form alternating (001) layers, 3.3 Å apart. With its spins parallel, the net moment is 3.00 μB per formula unit, which counts the spin outside the spheres too.", "This is the lowest state found from four collinear starts. The list's distances and energies, per Am, are from rougher runs with fewer k-points, on the structure relaxed from parallel spins. With the full k-points, and relaxed only where that promised a gain, this state lies 0.3 meV per Am below parallel spins. Relaxing this order promised next to no gain, so its structure is the one to which the parallel start relaxed. The gap depends on the order: in r²SCAN and on the same k-points, another state, with a net moment of 3.0 μB per formula unit, has a gap that is 0.08 eV narrower.", "The ground state's band edges weren't searched for again with spin–orbit coupling, so its gap with that may be too wide."]}}